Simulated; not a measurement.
{"formula": "CaAg2Sn", "space_group": "Pmmn", "property": "Bader charges", "method": {"name": "r²SCAN, with Bader's analysis of the density", "program": "our DFT code", "known_error": "In our tests on over 100 crystals, our DFT code's and VASP's mean charges of an element differed by 0.01 e in the median, and by about 0.3 e at most, in perchlorates, where our DFT code's match a calculation with all the electrons."}, "notes": ["A Bader charge is not an oxidation state: in a salt it's usually smaller, and in an alloy it also counts how the atoms share the space.", "Our own script averages the atoms' charges, and gives any maximum of the density on a bond between two like atoms of a non-metal or metalloid to those atoms.", "Electrons between the atoms, as in an electride, count as an atom's unless the density has a maximum there.", "The values leave out spin–orbit coupling."], "structure": {"origin_choice": 2, "cell": {"a": 4.855, "b": 6.541, "c": 5.717}, "sites": [["Ca", "2a", 0.25, 0.25, 0.1433], ["Ag", "4e", 0.25, 0.0231, 0.6323], ["Sn", "2b", 0.25, 0.75, 0.2329]], "relaxed_in": "r²SCAN", "starting_structure": "a calculated one from the Open Quantum Materials Database"}, "values": {"mean_charges_e": {"Ca": 1.39, "Ag": -0.43, "Sn": -0.54}, "mean_basin_volumes_Å3": {"Ca": 14.4, "Ag": 23.2, "Sn": 30.0}}, "ground_state": {"method": "r²SCAN", "program": "our DFT code", "energy_above_hull_meV_per_atom": 74, "magnetic_order": "none"}, "run_times": {"this_property": ["Our DFT code, r²SCAN single point with Bader charges (8 atoms, 480 k-points): 38 s on 4 vCPUs (Intel Xeon)."]}}